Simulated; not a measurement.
{"formula": "BiMgVO5", "space_group": "P2_1/c", "property": "point defect", "of": {"defect": "O vacancy", "site": ["O", "4e", 0.2373, 0.0261, 0.9837]}, "method": {"name": "DD-RSH-CAM supercell at one k-point, with the atoms held where r²SCAN left them after a search in PBEsol, and corrected for its size", "program": "VASP 6.6.1, with our DFT code for the band gap and the permittivities, and pydefect 0.10.1 for the correction", "known_error": "Seven anion vacancies' levels were 0.2 eV from measured ones on average."}, "notes": ["Charges from +2 to 0 were calculated, in a supercell of 96 atoms whose images lie 10.4 Å apart. There, at one mean-value k-point, away from Γ, VASP relaxed eight defect structures with PBEsol, and then, with r²SCAN, the best at each charge that the defect held. A relaxation stops, often at its first step in the second functional, once it is predicted to gain under 4 meV more in the first or 8 meV in the second, and that gain is counted. One that runs out of steps may have up to 50 meV left. The size correction (after Kumagai and Oba) uses a static permittivity of 9 to 22 by axis. Of three sites it is on the one that is lowest at a charge of +2, by 0.21 and 0.78 eV in PBEsol. Its other charges were started only there, and on another site its levels may differ. Of the five sites that O has, only three were calculated.", "The remaining notes are on the crystal's structure and ground state.", "With spin–orbit coupling a gap in r²SCAN is usually too narrow, so it needn't be nearer the real one than the gap without."], "caution": "Some of these results are doubtful; see the notes after them.", "structure": {"cell": {"a": 5.31, "b": 11.605, "c": 7.847, "beta": 113.03}, "sites": [["Bi", "4e", 0.0656, 0.0947, 0.1796], ["Mg", "4e", 0.4491, 0.079, 0.8236], ["V", "4e", 0.1897, 0.6492, 0.9732], ["O", "4e", 0.1493, 0.1729, 0.6311], ["O", "4e", 0.2373, 0.0261, 0.9837], ["O", "4e", 0.2569, 0.5731, 0.1741], ["O", "4e", 0.2958, 0.5699, 0.8261], ["O", "4e", 0.3261, 0.7145, 0.5155]], "relaxed_in": "r²SCAN", "starting_structure": "a calculated one from the Materials Project"}, "values": {"host_band_gap_eV": 5.64, "stable_charges": [2, 0], "further_charges_may_be_stable": true, "transition_levels": [{"charges": "+2/0", "above_valence_band_eV": 3.34, "below_conduction_band_eV": 2.3}]}, "ground_state": {"method": "r²SCAN", "program": "our DFT code", "energy_above_hull_meV_per_atom": 0, "magnetic_order": "none"}, "notes_on_the_results": {"notes": ["VASP then ran DD-RSH-CAM on three of the defect's structures and on the perfect cell, with the atoms held. Those are the states that were stable in r²SCAN or might become so, and the hybrid hasn't tested any other charge. The valence-band top is the perfect cell's highest level, moved by r²SCAN's step from its k-point to the true top, and the gap of 5.6 eV is DD-RSH-CAM's by our DFT code. These values leave out spin–orbit coupling, which narrows the ground state's gap by 0.11 eV. DD-RSH-CAM's share of exact exchange falls from 100% at short range to 24% at long range, which is the inverse of the crystal's electronic permittivity, and is half way between at 0.4 Å. Where a band edge is made of d levels whose shell isn't full, DD-RSH-CAM's gap can be far too wide: by 1 to 3 eV in the monoxides from MnO to NiO (Liu et al., 2020, J. Phys.: Condens. Matter 32, 015502). In our tests it is 0.7 eV too wide in TiO₂, whose shell is empty, and in LiCoO₂, whose cobalt has no moment, it is 6.5 eV where HSE06 gives 4.2.", "As the Fermi level rises through the gap, the defect's charge goes from +2 to 0. (+2/0) lies 3.34 eV above the valence-band top and 2.30 eV below the conduction-band bottom. It takes more than one electron at once (negative U), and there the charge +1 lies 0.13 eV higher. No negative state was found to be stable in the gap.", "Counting from the valence-band top, the study from r²SCAN's energies, in HSE06's gap of 4.4 eV, has (+2/0) at 2.70 eV. That puts (+2/0) 1.70 eV below HSE06's conduction-band bottom.", "At a charge of +2, its 2 nearest Mg (at first 2.08 to 2.14 Å away) move about 0.25 Å outwards, and its 2 nearest Bi (at first 2.14 to 2.22 Å away) move by up to 0.5 Å outwards. At a charge of 0, its 2 nearest Mg (at first 2.08 to 2.14 Å away) move about 0.2 Å outwards, and its 2 nearest Bi (at first 2.14 to 2.22 Å away) move about 0.2 Å inwards.", "No run was made at a negative charge, since the search stops where PBEsol shows no level of the defect's own for more electrons, so such a state isn't ruled out.", "The remaining notes are on the crystal's structure and ground state.", "Learned potentials relaxed some other structures of this formula and put them higher, and DFT didn't calculate them, so one may still be lower.", "The ground state's band edges weren't searched for again with spin–orbit coupling, so its gap with that may be too wide.", "Without spin–orbit coupling, a wide gap in r²SCAN of an oxide of Bi is typically within about 10% of the measured edge of absorption."]}, "run_times": {"this_property": ["Our DFT code, r²SCAN DFPT permittivity and Born charges with their ground state (32 atoms, 24 k-points, further k-points of its own for the field's response): 29 s on 16 vCPUs (AMD EPYC).", "Our DFT code, RPA@r²SCAN dielectric matrix at one q-point with its ground state (32 atoms, 2 k-points, 1,857 empty bands, 150 eV screening cutoff): 80 s on 16 vCPUs (AMD EPYC).", "Our DFT code, DD-RSH-CAM single point (32 atoms, 12 k-points): 2.3 min on 16 vCPUs (AMD EPYC).", "Our DFT code, DD-RSH-CAM's screened stand-in single point with band energies (32 atoms, 12 k-points, bands at 5 k-points): 4.0 min on 16 vCPUs (AMD EPYC).", "Our DFT code, r²SCAN single point (32 atoms, 24 k-points): 20 s on 4 vCPUs (AMD EPYC).", "Our DFT code, HSE06 single point with band energies (32 atoms, 12 k-points, bands at 5 k-points): 3.6 min on 16 vCPUs (AMD EPYC).", "Our DFT code, r²SCAN single point with band energies (32 atoms, 48 k-points, bands at 4 k-points): 12 s on 16 vCPUs (AMD EPYC).", "Our DFT code, r²SCAN DFPT Γ-point phonons, permittivity and Born charges with their ground state (32 atoms, 24 k-points, further k-points of its own for the field's response): 99 s on 16 vCPUs (AMD EPYC).", "pydefect, finite-size charge corrections, 10 runs: 2 to 3 s each on 4 vCPUs, summing to 27 s.", "Its runs, timed or not, include those on the perfect crystal, and the semilocal search for the defect's structures."]}}